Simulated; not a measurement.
{"formula": "HgGaCl4", "space_group": "P-1", "property": "relaxed structure and formation energy", "method": {"name": "r²SCAN+rVV10", "program": "dft", "known_error": "On crystals of molecules or chains in our tests, it missed measured formation enthalpies by 0.07 eV per atom and volumes by 3% on average. Its competing phases and elements may have used any of our builds. Put on one zero, their energies agreed within 0.13 meV per atom in nine of ten, but about one magnetic run in fifty ended in another state."}, "notes": ["A learned potential took the relaxation's first steps, and DFT finished it. No distortion of lower symmetry was looked for, except any that an order of spins or orbitals brings, so the crystal may be unstable against one.", "The values with spin–orbit coupling rest on a further run, with no atom moved. All the others leave it out.", "The hull is built from a list of measured and predicted phases of these elements, in the same method. Most of those were relaxed by a learned potential and then loosely by DFT, which in a few left the potential's cell as it was.", "The cohesive energy is relative to free atoms, and not to free molecules.", "A label such as Cl1 counts that element's sites, in the structure's order.", "Our list of phases has no other structure of this formula, so none was compared.", "In a crystal of molecules, the gap in r²SCAN+rVV10 was typically 35 to 45% narrower than by G₀W₀ in our tests."], "values": {"formation_energy_eV_per_atom": -1.192, "energy_above_hull_meV_per_atom": 0, "cohesive_energy_eV_per_atom": 2.7, "band_gap_eV": 3.16, "gap_is_direct": false, "least_direct_gap_eV": 3.29, "density_g_per_cm3": 4.31, "volume_Å3_per_atom": 26.49, "magnetic_order": "none", "formation_energy_with_spin_orbit_eV_per_atom": -1.187, "band_gap_with_spin_orbit_eV": 3.15, "least_direct_gap_with_spin_orbit_eV": 3.28, "dimensions_of_bonding": 0, "is_polar": false, "nearest_neighbours_Å": {"Ga–Cl": 2.16, "Hg–Cl": 2.52}, "neighbours": {"Hg": "3 Cl (1 at 2.52 and 2 at 3.03 Å) and 1 Hg at 2.55 Å [HgCl₃, with angles of 75, 80 and 85°; 2 more Cl at 3.29 to 3.32 Å]", "Ga": "4 Cl at 2.16 to 2.25 Å [GaCl₄ tetrahedron, angles 104 to 115°]", "Cl1": "1 Ga at 2.16 Å and 1 Hg at 3.03 Å (Ga–Cl–Hg 107°)", "Cl2": "1 Ga at 2.25 Å and 1 Hg at 2.52 Å (Ga–Cl–Hg 97°)", "Cl3": "1 Ga at 2.18 Å", "Cl4": "1 Ga at 2.17 Å and 1 Hg at 3.03 Å (Ga–Cl–Hg 96°)"}, "shortest_distances_of_other_pairs_Å": {"Hg–Ga": 3.58}, "lowest_mixture_of_other_formulas": [{"formula": "Hg3Ga2Cl8", "space_group": "P2_1/c", "share_of_atoms": 0.542, "formation_energy_eV_per_atom": -1.105, "structure_is_from": "the Materials Project"}, {"formula": "HgGa2Cl8", "space_group": "Pc", "share_of_atoms": 0.458, "formation_energy_eV_per_atom": -1.237, "structure_is_by_analogy": true}], "energy_above_that_mixture_meV_per_atom": -27}, "structure": {"cell": {"a": 6.346, "b": 6.369, "c": 9.275, "alpha": 83.33, "beta": 74.24, "gamma": 61.78}, "sites": [["Hg", "2i", 0.0647, 0.4887, 0.1208], ["Ga", "2i", 0.3845, 0.8518, 0.7513], ["Cl", "2i", 0.1081, 0.8305, 0.6689], ["Cl", "2i", 0.2497, 0.4693, 0.3335], ["Cl", "2i", 0.3275, 0.8337, 0.9942], ["Cl", "2i", 0.4188, 0.1719, 0.6748]], "relaxed_in": "r²SCAN+rVV10", "before_relaxation": {"source": "a calculated one from the Materials Project", "space_group": "P-1", "cell": {"a": 6.543, "b": 6.72, "c": 9.563, "alpha": 82.26, "beta": 73.76, "gamma": 61.33}, "sites": [["Hg", "2i", 0.0618, 0.486, 0.1189], ["Ga", "2i", 0.3799, 0.8505, 0.7615], ["Cl", "2i", 0.13, 0.8079, 0.6764], ["Cl", "2i", 0.2517, 0.4418, 0.3249], ["Cl", "2i", 0.3246, 0.8247, 0.9971], ["Cl", "2i", 0.3918, 0.1648, 0.6847]]}}, "notes_on_the_results": {"notes": ["Through its 3 Cl, Hg shares corners with 3 Ga. Through its 4 Cl, Ga shares corners with 3 Hg.", "The strongest bonds, judged by their lengths, form separate Hg₂Ga₂Cl₈ groups, and the shortest contact between those is Hg–Cl at 3.03 Å.", "The formation energy is relative to solid Hg, α-Ga and Cl₂ molecules.", "No moments survive from a start with parallel spins.", "The band gap is indirect, from a point near k = (0.41, 0.25, −0.18) to the zone-boundary point k = (0, 0, 0.5). The least direct gap lies at a point near k = (0.37, 0.22, −0.15). Here k is in the reciprocal axes of the conventional cell."]}, "run_times": {"relaxation_and_ground_state": ["r²SCAN+rVV10 single point (12 atoms, 32 k-points, spin-polarised): 7 s on 16 vCPUs (AMD EPYC).", "r²SCAN+rVV10 single point (12 atoms, 18 k-points): 9 s on 4 vCPUs (AMD EPYC).", "r²SCAN+rVV10 relaxation, 2 runs (12 atoms): 14 s (144 k-points, 2 steps) and 15 s (32 k-points, 9 steps) on 16 vCPUs (AMD EPYC).", "r²SCAN+rVV10 single point with band energies, 3 runs (12 atoms, 32 k-points): from 6 s (bands at 40 k-points) to 11 s (bands at 146 k-points) on 16 vCPUs (AMD EPYC), summing to 24 s.", "r²SCAN+rVV10+SOC single point with band energies (12 atoms, 18 k-points, bands at 16 k-points): 12 s on 16 vCPUs (AMD EPYC).", "Together these used 20 vCPU-minutes."]}}